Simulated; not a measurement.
{"step": "In–H → bare In + H in a nearby bond, in a cell of charge +1", "site": "a dangling bond on In, backed by two P and one O", "place": "0.5 Å into the InP from interface 1, the upper cation-terminated (001) face of InP under Al₂O₃", "stack": "Al₂O₃ on In-terminated InP(001)", "series": ["H that leaves one passivated site, to end in a nearby bond (at H114, a dangling bond on In, backed by two P and one O) in a stack of Al₂O₃ on In-terminated InP(001), by the charge", "the step X–H → bare X + H in a nearby bond, in a cell of charge +1 (X is the site's own atom), at the dangling bonds in a stack of Al₂O₃ on In-terminated InP(001)"], "model": "The clean cell has 262 atoms and is 11.8 × 11.8 Å in the plane. It repeats 19 Å of InP and 13 Å of amorphous Al₂O₃, with no vacuum. The cell is a periodic stack of 19 Å of InP(001), at its own r²SCAN lattice in the plane, and 13 Å of amorphous Al₂O₃, of about 3.2 g/cm³. The channel's two faces have 34 In–O and 2 In–H bonds. The film has just enough oxygen to close every shell. The learned potentials NEP89 and PET-MAD melted the film and cooled it over about 140 ps, with restraints that kept the faces' chosen bonds, the layers and a small dipole, and kept it from crystallising. It was chosen from several such quenches for a clean gap and a weak field in the channel, in r²SCAN, as Al₂O₃ on cation-terminated In₀.₅Ga₀.₅As(001), whose elements were then changed. r²SCAN made and undid 12 defects in it, to let it settle, and relaxed its atoms and its period. A real interface has many local structures, and this is only one model. The disorder of so small a cell leaves a built-in field of about 0.5 V/nm in the film, in HSE06, which shifts its levels with depth.", "method": "Plane-wave PAW DFT in our DFT code, with waves that fade out about a cutoff of 510 eV and end at 561, the one k-point (¼, ¼, ¼) and 0.01 eV of Gaussian smearing. A model of springs sketched routes for this step, with its possible partners and the sides from which they meet. A learned potential followed those, and proposed 2 routes. The meta-GGA r²SCAN took a single point at each one's top, and relaxed the ends of each, with all atoms free in a fixed lattice. It ran a climbing-image nudged elastic band of five inner images on 2 of them, and the one with about the lowest top is given, with a preference for the named bonds and for low ends. That path dipped under an end, so it was run again from the dip. The screened hybrid HSE06 then relaxed that route's ends and band again. The values in the double range-separated hybrid HISS are single points on HSE06's structures. A charge's periodic images are removed by this study's own solution of Komsa and Pasquarello's model for layered dielectrics. A band edge is the bulk's in the same functional, lined up by the potential in its layer. Every functional's start, top and end were solved with a search for lower electronic states. This is one step at one site of one model, and another mechanism can be lower. The energies have no vibrations, tunnelling or temperature.", "known_errors": "Against 10 measured activation energies of H₂'s reaction with dangling bonds and of the H's loss, with zero-point terms, HSE06 was 0.35 eV off on average (16% of their size). That missed our marks, but beat predicting no change between like cases. The others' mean misses were: HISS 0.36 eV (17%), r²SCAN 0.39 eV (18%). At the Si and Ge of a channel, its barriers counted from H₂ in the gas were on average 0.33 eV too low (21%), and its energies to free an H atom 0.48 eV too high (18%). Some of the measured barriers count from H₂ dissolved in the oxide, which could move that first error by 0.1 eV (6%) either way. Those are all in Si, SiGe, SiC or SiO₂, and no other material's, passivant's or step's energy was checked. This stack's HSE06 barrier for electrons from the valence edge of InP into amorphous Al₂O₃, as a mean over its interfaces, is 0.16 eV (4%) over the median of 2 laboratories' measurements, which span 0.6 eV. In 162 cases drawn at random, a wider search from another seed found a top over 0.1 eV lower in r²SCAN for 11, by up to 1.05 eV (65% of its barrier). In 124 cases, VASP's r²SCAN barrier on the same structures differed by 0.01 eV on average (0.9%).", "notes": ["In HSE06 and r²SCAN H263 ends on P93 alone, and not midway in a bond.", "In HSE06, HISS and r²SCAN the start has a hole in the stack's own bands, or on atoms further from the site. Its energy then may depend on this thin cell, so no barrier or reaction energy uses it."], "conventions": "The reaction energy is the end's less the start's. Each is this route's own local minimum, with the reactants or the products side by side, and their lowest form can lie well under it. Atoms keep their numbers in the clean stack, but for added ones and the site's own H, which follow those, and z runs across the layers. Each near atom is given in one periodic image, so a bond may cross the cell's edge. An IAO charge is an atom's charge in our DFT code's intrinsic atomic orbitals. This thin cell's gap is wider than the bulk's, so it can hold a carrier on atoms that it would leave in a thick layer.", "bonds_in_HSE06": {"broken": ["P93–In102", "In102–H263"], "formed": ["P93–H263"]}, "reverse_barrier_eV": {"HSE06": 0.74, "HISS": 0.76, "r²SCAN": 0.71}, "eV over the neutral passivated site alone and a hole at the valence edge of InP": {"top": {"HSE06": 0.49, "HISS": 0.31, "r²SCAN": 0.74}, "end": {"HSE06": -0.25, "HISS": -0.45, "r²SCAN": 0.04}}, "paths": {"HSE06": {"distance_along_it_angstrom": [0.0, 0.57, 1.3, 1.91, 2.37, 2.85, 3.23], "uncorrected_energy_eV": [0.0, 0.09, 0.45, 0.57, 0.24, -0.11, -0.15], "lengths_angstrom": {"In88–H263": [4.72, 4.55, 4.2, 3.78, 3.48, 3.29, 3.22], "P93–In102": [2.67, 2.7, 3.12, 3.21, 3.24, 3.6, 3.76], "P93–H263": [3.43, 3.19, 2.75, 2.13, 1.6, 1.44, 1.42], "In102–H263": [1.73, 1.72, 1.72, 1.77, 1.99, 2.29, 2.38]}}, "r²SCAN": {"distance_along_it_angstrom": [0.0, 0.52, 1.16, 1.79, 2.27, 2.65, 3.12], "uncorrected_energy_eV": [0.0, 0.09, 0.55, 0.78, 0.42, 0.16, 0.09], "lengths_angstrom": {"In88–H263": [4.7, 4.5, 4.14, 3.76, 3.45, 3.31, 3.24], "P93–In102": [2.66, 2.69, 2.99, 3.19, 3.24, 3.52, 3.75], "P93–H263": [3.43, 3.18, 2.71, 2.12, 1.57, 1.45, 1.43], "In102–H263": [1.73, 1.72, 1.71, 1.78, 2.02, 2.23, 2.35]}}}, "hydrogen's_vibrations_in_r²SCAN": {"moving_atoms_with_all_others_held": ["H263"], "harmonic_modes_per_cm": {"start": [442, 518, 1765], "top": ["593i", 440, 1505], "end": [503, 589, 2153]}, "zero_point_energy_to_add_eV": {"barrier": {"H": -0.048, "D": -0.034}, "reverse_barrier": {"H": -0.081, "D": -0.057}, "reaction_energy": {"H": 0.032, "D": 0.023}}}, "rates": {"about": "Estimates as (kT/h) exp(−barrier/kT), with any zero-point term above, and with no entropy or tunnelling. They are for atoms that already lie as at that end, so the supply of a reactant isn't in them. A barrier under 0.15 eV has none, nor has a path with no top between its ends, or an end that is held or that lies over a dip. The isotope ratio is from the harmonic partition functions of the modes above. An error of 0.1 eV is a factor of 18 at 125 °C, and of 6 at 400 °C.", "reverse at 125 °C": {"log10_per_second": {"HSE06": 4.6, "HISS": 4.3, "r²SCAN": 5.0}, "spread_in_decades": 0.7, "rate_over_that_with_D_for_every_moving_H": 2.2}, "reverse at 400 °C": {"log10_per_second": {"HSE06": 8.2, "HISS": 8.1, "r²SCAN": 8.4}, "spread_in_decades": 0.3, "rate_over_that_with_D_for_every_moving_H": 1.7}}, "electrons_in_HSE06": {"gap of InP, eV": 1.32, "start": {"iao_charges": {"H263": -0.15, "In102": 0.57, "In88": 0.31, "P93": -0.34}, "hirshfeld_spins": {"P96": 0.17, "P95": 0.09, "P90": 0.06, "P79": 0.04}}, "top": {"iao_charges": {"H263": -0.09, "In102": 0.72, "In88": 0.3, "P93": -0.23}, "hirshfeld_spins": {"P93": 0.51, "In102": 0.14}, "localised orbitals over the valence edge of InP": [{"eV": -0.35, "spin": "up", "filling": 1.0, "largest_shares": {"P93": 0.13, "P96": 0.06, "H263": 0.06, "P79": 0.05}}, {"eV": 0.98, "spin": "down", "filling": 0.0, "largest_shares": {"P93": 0.38, "H263": 0.14, "In102": 0.1}}]}, "end": {"iao_charges": {"H263": -0.01, "In102": 0.6, "In88": 0.3, "P93": -0.17}, "hirshfeld_spins": {"In102": 0.4, "P94": 0.29}, "localised orbitals over the valence edge of InP": [{"eV": 0.06, "spin": "up", "filling": 1.0, "largest_shares": {"In102": 0.28, "P94": 0.25, "H263": 0.06, "O108": 0.05}}, {"eV": 1.39, "spin": "down", "filling": 0.0, "largest_shares": {"In102": 0.3, "P94": 0.25, "H263": 0.07, "O108": 0.05}}]}}, "ends_in_HSE06": {"start": [{"atom": "H263", "bonds_angstrom": {"In102": 1.726}}, {"atom": "In102", "bonds_angstrom": {"H263": 1.726, "O108": 2.172, "P94": 2.524, "P93": 2.67}, "bond_angles_degrees": [100.3, 101.6, 107.3, 112.5, 114.5, 121.2]}, {"atom": "In88", "bonds_angstrom": {"P96": 2.553, "P78": 2.559, "P79": 2.597, "P93": 2.599}, "bond_angles_degrees": [108.1, 108.8, 108.9, 109.1, 110.4, 111.5]}, {"atom": "P93", "bonds_angstrom": {"In103": 2.523, "In85": 2.565, "In88": 2.599, "In102": 2.67}, "bond_angles_degrees": [96.1, 107.3, 108.8, 112.8, 113.6, 117.5]}], "end": [{"atom": "H263", "bonds_angstrom": {"P93": 1.425}}, {"atom": "In102", "bonds_angstrom": {"O108": 2.122, "P94": 2.53}, "bond_angles_degrees": [114.0]}, {"atom": "In88", "bonds_angstrom": {"P96": 2.535, "P79": 2.554, "P78": 2.559, "P93": 2.613}, "bond_angles_degrees": [101.1, 106.6, 107.6, 109.3, 111.1, 119.9]}, {"atom": "P93", "bonds_angstrom": {"H263": 1.425, "In103": 2.523, "In88": 2.613, "In85": 2.62}, "bond_angles_degrees": [100.8, 102.0, 103.0, 109.0, 115.7, 123.4]}]}, "near_atoms_in_HSE06_angstrom": {"start": {"H263": [1.05, -0.2, 1.08], "In102": [0.44, -1.29, -0.1], "P93": [-1.01, 0.37, -1.6], "O108": [-0.72, -2.8, 0.95], "In103": [-2.1, 2.23, -0.29], "O115": [-2.49, 1.68, 1.73], "O182": [0.02, -1.12, 3.5], "In88": [0.46, 1.92, -3.09], "P94": [2.0, -2.72, -1.48], "Al241": [-0.54, -2.76, 2.75], "O106": [-1.19, 3.92, 0.39], "P96": [1.96, 3.34, -1.59], "In85": [-2.5, -1.01, -3.16], "O231": [2.91, -1.74, 2.8], "Al147": [1.75, -0.95, 3.92], "O111": [4.06, 0.37, 1.74], "In101": [-2.38, -3.9, 0.26], "O155": [2.37, 0.71, 4.17], "In104": [0.34, 4.95, -0.66], "O256": [1.03, -3.72, 3.12], "P78": [1.92, 0.44, -4.58], "In86": [0.45, -3.85, -3.13], "Al145": [4.45, -1.34, 2.07], "Al202": [3.74, 1.29, 3.22], "P92": [-3.93, 3.38, -1.7], "O109": [3.11, -4.35, 2.07], "P79": [-1.05, 3.4, -4.61], "In83": [3.2, 4.84, -3.19]}, "top, those over 0.1 Å from the start": {"H263": [0.0, 0.0, 0.0], "In102": [0.52, -1.69, -0.14], "P93": [-1.11, 0.58, -1.73], "O108": [-0.72, -2.92, 0.98], "In103": [-2.2, 2.32, -0.28], "In88": [0.53, 2.06, -3.13], "P94": [2.12, -2.83, -1.57], "P96": [2.04, 3.28, -1.51]}, "end, those over 0.1 Å from the start": {"H263": [-0.33, -0.03, -0.93], "In102": [0.85, -1.75, 0.21], "P93": [-1.18, 0.67, -1.83], "O108": [-0.69, -2.97, 1.02], "In103": [-2.24, 2.35, -0.27], "In88": [0.52, 2.11, -3.19], "P94": [2.19, -2.87, -1.62], "P96": [2.03, 3.28, -1.53], "In85": [-2.56, -1.08, -3.22]}}, "other_routes_in_r²SCAN": ["Its top lies 0.21 eV over the given one's."], "run_times": ["r²SCAN relaxation in our DFT code (262 atoms): 101 s on 16 vCPUs (AMD EPYC).", "r²SCAN single point with a search for lower states in our DFT code, 4 runs (262 atoms): 168 to 699 s each on 16 vCPUs (AMD EPYC, Intel Xeon, Intel Xeon Platinum 8488C).", "sketches of the reaction's routes from a model of springs: 5 s on 2 vCPUs (AMD EPYC).", "searches for saddles and their ends with a learned potential, and not DFT (262 atoms): 34 s on one shared H100.", "r²SCAN single point in our DFT code, 2 runs (262 atoms): 129 to 203 s each on 16 vCPUs (AMD EPYC, AMD EPYC 9755).", "r²SCAN relaxation of a reaction's end in our DFT code, 6 runs (262 atoms): 287 to 528 s each on 16 vCPUs (AMD EPYC, Intel Xeon).", "r²SCAN elastic band in our DFT code, 3 runs (262 atoms): 1,389 to 4,763 s each on 32 vCPUs (AMD EPYC, Intel Xeon).", "HSE06 relaxation in our DFT code (262 atoms): 233 s on 32 vCPUs (AMD EPYC).", "HSE06 single point with a search for lower states in our DFT code (262 atoms): 54 s on one H200.", "HSE06 relaxation of a reaction's end in our DFT code, 2 runs (262 atoms): 681 to 797 s each on 32 vCPUs (AMD EPYC, Intel Xeon).", "HSE06 elastic band in our DFT code (262 atoms): 260 s on one H100.", "HSE06 single point with a search for lower states in our DFT code, 3 runs (262 atoms): 50 to 56 s each on one H100.", "HISS single point with a search for lower states in our DFT code, 3 runs (262 atoms): 61 to 74 s each on one H100.", "HISS single point with a search for lower states in our DFT code (262 atoms): 61 s on one H200.", "r²SCAN displacements of hydrogen in our DFT code, 3 runs (262 atoms): 578 to 1,107 s each on 16 vCPUs (Intel Xeon)."]}